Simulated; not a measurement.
{"formula": "InAl2Sb3", "space_group": "Cc", "property": "point defect", "of": {"defect": "Sb on In's site"}, "method": {"name": "r²SCAN+rVV10 supercell at one k-point, searched from several starting structures in PBEsol, corrected for its size, and set against HSE06's band edges", "program": "VASP 6.6.1, with our DFT code for the band edges and the permittivity, and pydefect 0.10.1 for the correction", "known_error": "This sort of defect wasn't checked systematically, but donors' levels deeper than 0.1 eV were 0.4 eV from measured ones on average, and anion vacancies' 0.6 eV; formation energies were 0.5 eV off for Schottky and Frenkel pairs, nearly all in halides, and a like calculation of neutral oxygen vacancies was 0.8 eV off."}, "notes": ["Charges from +2 to 0 were calculated, in a supercell of 48 atoms whose images lie 11.7 Å apart. There, at one mean-value k-point, away from Γ, VASP relaxed eleven defect structures with PBEsol, and then, with r²SCAN+rVV10, the best at each charge that the defect held. A relaxation stops, often at its first step in the second functional, once it is predicted to gain under 4 meV more in the first or 8 meV in the second, and that gain is counted. One that runs out of steps may have up to 50 meV left. The size correction (after Kumagai and Oba) uses a static permittivity of 12.8 to 12.9 by axis.", "Only the nearest neighbours are listed, so longer bonds may be left out.", "The remaining notes are on the crystal's structure and ground state.", "The gap in r²SCAN+rVV10 is typically 20 to 30% too narrow, by our tests.", "With spin–orbit coupling a gap in r²SCAN+rVV10 is usually too narrow, so it needn't be nearer the real one than the gap without."], "caution": "Some of these results are doubtful; see the notes after them.", "values": {"host_band_gap_eV": 1.62, "stable_charges": [2, 1, 0], "further_charges_may_be_stable": true, "transition_levels": [{"charges": "+2/+1", "above_valence_band_eV": 0.36, "below_conduction_band_eV": 1.25}, {"charges": "+1/0", "above_valence_band_eV": 0.75, "below_conduction_band_eV": 0.87}], "formation_energy_with_fermi_level_at_valence_band_top_eV": {"+2": 0.48, "+1": 0.84, "0": 1.59}, "formation_energy_with_fermi_level_in_mid_gap_eV": 1.59, "growth_for_these_energies": {"favours_the_defect": "most", "chemical_potentials_from_elements_at_0_K_eV": {"Sb": 0.0, "In": -0.41}, "in_equilibrium_with": ["elemental Sb", "solid AlSb from the Materials Project", "solid InAlSb₂ from Alexandria"]}, "opposite_growth": {"chemical_potentials_from_elements_at_0_K_eV": {"Sb": -0.41, "In": 0.0}, "in_equilibrium_with": ["elemental In", "solid AlSb from the Materials Project", "solid InAlSb₂ from Alexandria"], "adds_to_formation_energy_eV": 0.81}, "unpaired_electrons": {"+2": 0, "+1": 1, "0": 0}, "capture_of_a_carrier": {"charge_before": 1, "captures": "electron", "zero_phonon_line_eV": 0.87, "relaxation_energy_eV": 0.12, "mean_phonon_energy_meV": 24, "huang_rhys_factor": 4.9, "classical_barrier_to_nonradiative_capture_eV": 1.18, "emission_peak_if_radiative_eV": 0.75, "emission_width_at_300_K_eV": 0.19}}, "structure": {"cell": {"a": 7.675, "b": 13.308, "c": 7.675, "beta": 109.31}, "sites": [["In", "4a", 0, 0.0856, 0], ["Al", "4a", 0.0003, 0.253, 0.5006], ["Al", "4a", 0.0006, 0.4171, 1.0001], ["Sb", "4a", 0.1111, 0.4177, 0.3686], ["Sb", "4a", 0.1311, 0.2583, 0.8701], ["Sb", "4a", 0.1344, 0.0909, 0.3869]], "relaxed_in": "r²SCAN+rVV10", "starting_structure": "a calculated one from the Alexandria database"}, "ground_state": {"method": "r²SCAN+rVV10", "program": "our DFT code", "energy_above_hull_meV_per_atom": 1, "magnetic_order": "none"}, "notes_on_the_results": {"notes": ["Aligned by the mean electrostatic potential, HSE06's valence-band top lies 0.18 eV below r²SCAN+rVV10's, and its conduction-band bottom 0.12 eV above r²SCAN+rVV10's, whose gap is 1.32 eV with the supercell's settings. These values leave out spin–orbit coupling, which narrows the ground state's gap by 0.21 eV. Unless it is said below, a deep level stays put while those edges move, so its depth changes by that edge's shift.", "At a charge of +2, it has 4 Sb at 2.84 to 2.88 Å, where In had 4 Sb at 2.81 Å. At a charge of +1, with one unpaired electron and 81% of the atoms' spin on five Sb, it has 4 Sb at 2.88 to 2.95 Å, where In had 4 Sb at 2.81 Å. At a charge of 0, it has 4 Sb at 2.92 to 3.02 Å, where In had 4 Sb at 2.81 Å.", "These energies put the crystal 1 meV per atom above its competing phases of other formulas, which is within the functional's error, so it is taken as level with them, which narrows the chemical potentials' range or fixes them.", "At a charge of +1 the defect can capture an electron from the conduction-band bottom, which frees 0.87 eV. The atoms then move, by 2.8 amu^½ Å in mass-weighted distance, and give 0.12 eV to phonons, so the emission peaks at 0.75 eV. By the forces that set off that motion, the phonons' mean energy is 24 meV, and so the Huang–Rhys factor is 4.9. That makes the band 0.13 eV wide at half its height in the cold, and 0.19 eV at 300 K. The two states' parabolas cross 1.2 eV up, which is the classical barrier to capture without light. Any error in HSE06's gap passes into these energies. Stiff modes rule the phonons' mean energy, so the Huang–Rhys factor is a lower bound. In our tests in GaN, this method's emission peaks were 0.15 to 0.9 eV too low.", "No run was made at a negative charge, since the search stops where PBEsol shows no level of the defect's own for more electrons, so such a state isn't ruled out."]}, "run_times": {"this_property": ["Our DFT code, r²SCAN single point, 2 runs (12 atoms): 11 s (3×3×3 k-mesh) and 29 s (5×5×5 k-mesh) on 4 vCPUs (AMD EPYC).", "Our DFT code, r²SCAN single point with band energies (12 atoms, 3×3×3 k-mesh, bands at 72 k-points): 20 s on 16 vCPUs (AMD EPYC).", "Our DFT code, r²SCAN single point with band energies, 3 runs (12 atoms): from 13 s (3×3×3 k-mesh, bands at 8 k-points) to 20 s (4×4×4 k-mesh, bands at 4 k-points) on 4 vCPUs (AMD EPYC), summing to 53 s.", "Our DFT code, HSE06 single point with band energies (12 atoms, 36 k-points, bands at 2 k-points): 2.5 min on 16 vCPUs (AMD EPYC).", "Our DFT code, r²SCAN DFPT Γ-point phonons, permittivity and Born charges with their ground state (12 atoms, 4×4×4 k-mesh, 6×6×6 k-mesh for the density and further k-points of its own for the field's response): 7.3 min on 16 vCPUs (AMD EPYC).", "pydefect, finite-size charge corrections, 9 runs: 2 to 3 s each on 4 vCPUs (AMD EPYC), summing to 19 s.", "Its runs, timed or not, include those on the perfect crystal, and any on an element, but not those behind its hull of competing phases."]}}